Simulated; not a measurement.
{"formula": "Rb3Na2UF9", "space_group": "P-3m1", "property": "magnetic ground state among collinear orders", "method": {"name": "r²SCAN+U (U = 1 eV on uranium)", "program": "dft", "known_error": "On oxides and halides of Ce and uranium we have tested it on only two measured magnets, which are too few to give its error."}, "notes": ["The moments are spins alone, and a site's is that within a sphere whose radius is about 0.4 of its atom's shortest bond.", "The values with spin–orbit coupling rest on a further run, with no atom moved and the spins started along c. All the others leave it out. A small change in an actinide's spin doesn't show that the coupling matters little.", "The moments on uranium are the spins alone, without the orbital moment, which opposes the spin and is usually as large or larger. The real moments on uranium, and their order, may be quite different, or they may vanish.", "In our tests on UO₂, CeO₂ and CeF₃, the gap in r²SCAN+U was about 1 to 3 eV too narrow (against the measured gaps in Chen and Kaltsoyannis, J. Phys. Chem. C 126, 11426, 2022; Lukens et al., Chemical Science, 2023; and Itoh et al., Journal of Luminescence, 2009).", "With spin–orbit coupling a gap in r²SCAN+U is usually too narrow, so it needn't be nearer the real one than the gap without."], "caution": "Some of these results are doubtful; see the notes after them.", "values": {"magnetic_order": "ferromagnetic", "kind_of_order_is_decided_in_this_method": false, "net_moment_μB_per_formula_unit": 2.0, "magnetisation_T": 0.086, "site_moments_μB": {"U": 1.66}, "with_spin_orbit": {"sizes_of_spin_moments_μB": {"U": 1.57}, "net_spin_moment_μB_per_formula_unit": 1.91}, "without_it_on_the_same_k_points": {"sizes_of_spin_moments_μB": {"U": 1.66}, "net_spin_moment_μB_per_formula_unit": 2.0}, "list_of_orders": [{"order": "spins opposed in 2/3 of the U–U pairs at 6.20 Å and all at 8.14 Å", "energy_meV_per_magnetic_atom": -0.1}, {"order": "spins opposed in 2/3 of the U–U pairs at 6.20 Å and none at 8.14 Å", "energy_meV_per_magnetic_atom": -0.1}, {"order": "parallel spins", "energy_meV_per_magnetic_atom": 0}, {"order": "spins opposed in none of the U–U pairs at 6.20 Å and all at 8.14 Å", "energy_meV_per_magnetic_atom": 0.0}]}, "structure": {"cell": {"a": 6.202, "c": 8.144}, "sites": [["Rb", "1a", 0, 0, 0], ["Rb", "2d", "1/3", "2/3", 0.2465], ["Na", "2d", "1/3", "2/3", 0.8421], ["U", "1b", 0, 0, 0.5], ["F", "3e", 0.5, 0, 0], ["F", "6i", 0.1604, 0.8396, 0.6644]], "relaxed_in": "r²SCAN+U (U = 1 eV on uranium)", "starting_structure": "a calculated one from the Alexandria database"}, "ground_state": {"method": "r²SCAN+U", "program": "dft", "energy_above_hull_meV_per_atom": 65}, "notes_on_the_results": {"notes": ["By their coarse meshes of k-points, the list's energies can be several meV off.", "The lowest orders that were compared lie within 1 meV per magnetic atom of each other, so in this method the crystal would order only below about 10 K, if at all, unless other pairs of spins couple more strongly.", "The magnetic order is undecided, since the lowest states are too close to rank with confidence. One of them has opposed spins and no net moment, and the values are for another.", "This is the lowest state found from five collinear starts. The list's distances and energies, per U, are from rougher runs with fewer k-points, on the structure relaxed from parallel spins. With the full k-points, and relaxed only where that promised a gain, the best other state lies within 0.1 meV per U of it. The list leaves out the state without moments, which lies at +890.", "The electrons with a U may settle in several states, and this is the lowest that a search found in this cell."]}}